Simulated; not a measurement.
{"film": "amorphous In–Zn oxide (In:Zn = 2:1)", "defect": "two H in an oxygen vacancy", "series": "Pairs of H in oxygen vacancies in amorphous In–Zn oxide (In:Zn = 2:1), from site to site", "method": "Plane-wave PAW DFT in our DFT code, at the one k-point (¼, ¼, ¼) and at the film's own fixed lattice. r²SCAN found the structures, with the middle of a smooth cutoff at 330 eV in the searches and then at 540 eV. HSE06, DD-PBE0 and HISS are single points at those structures, at 510 eV. DD-PBE0 has 1/ε∞ = 0.246 of exact exchange, by the film's calculated ε∞, and HISS is a double range-separated hybrid. An even number of electrons was relaxed without spin, and then tested for a lower magnetic state in r²SCAN, but in the hybrids only at saddles with a narrow gap. \"HSE06, relaxed\" is no single point, but has each structure converged again in HSE06. At each charge DFT relaxed starting structures about the site, and for a full shell that stayed there a learned potential proposed more. The lowest form at the site was taken, which needn't be the lowest in the cell. Where hops were searched, it then settled, step by step, into any lower minimum that it reaches with its electrons kept, either over less than 0.2 eV or, if that minimum is no hop away, by a way no higher than its lowest hop. Values are for the settled form unless they say otherwise. At charge 0 only forms with both H on metals were searched, and others may lie lower. At +2, which was searched less widely, the pair is H₂, or one H on metal with a hydroxyl near it. A formation energy has the Fermi level at the conduction edge, counts O from ½O₂ and H from ½H₂ at rest, and has Kumagai and Oba's correction for a charge's images. A level (q/q′) is the Fermi level at which those charges tie. Levels are counted from the same method's conduction edge in the perfect cell, with its atoms at rest, so a negative one is in the gap and a positive one in the band. That edge is at Γ, from a 2×2×2 mesh. Electrons that spread over more than a quarter of the atoms are the band's, and give no value. Atoms' shares and charges, lengths and harmonic wavenumbers are r²SCAN's. A free energy adds the ideal gas and three modes for each atom that comes or goes, and no other change in the film's vibrations or edges. To see whether the glass itself had relaxed, each full shell's form was undone, with any missing O put back in the best of up to 25 holes. A form one hop away wasn't, and may include such a gain. It's the end of one of the lowest few hops, and others may end lower. In, Ga and Zn count as bonded to O within 2.65, 2.35 and 2.5 Å, and to H within 2.45, 2.2 and 2.25. A bond to O is broken or made if it passes that by 0.15 Å on both sides. Coordinates are in Å from the O, the vacant site, the H or the middle of two H.", "film's_making": "The film is modelled by 8 cubic, periodic and stoichiometric cells of 168 atoms, with no surface and no hydrogen of their own. A learned potential cooled each from a melt, at 30 K/ps from 1,900 to 700 K, at no pressure. Most compositions were cooled more slowly, but those like this one then tend to crystallise. r²SCAN relaxed the cells to zero pressure, though a cube keeps a shear stress of about 1 GPa, and aged them: it put a vacancy (neutral, and +2) or a proton at each O, or a hydride beside each metal atom, relaxed, undid that and relaxed again, and kept any form that was over 0.04 eV lower with no O–O or metal–metal bond. A wider search can still find lower ones. A sputtered or ALD film isn't made so, and its structure may differ.", "known_errors": "At 34 sites r²SCAN's search was repeated with twice the effort and another seed. Of their 60 forms, 49 kept their energy within 0.05 eV. Seven came out lower, by up to 0.4 eV (about 30% of r²SCAN's gap), and four higher, by up to 0.75. Forms in five compositions were relaxed again in cells eight times as large, in r²SCAN at the lower cutoff and with no new search. Some bare vacancies then gave their electrons to the band, and fell by 0.4 to 1.5 eV (30% of r²SCAN's gap or more), so the small cell can hold forms that a film wouldn't. They were all three neutral ones whose filled level lay within 0.3 eV of the conduction edge, three of 13 from there to 0.7, and seven of nine at +1 within 0.6, but none of 13 deeper forms. With electrons kept at the defect, 39 levels moved by 0.05 eV (root mean square; 4% of that gap), and 81 formation energies by 0.06, but 20 others, in which more than five atoms move over 0.5 Å, by 0.18 (15%). At the same structures, 16 r²SCAN levels differed in VASP by 0.04 eV, and 40 formation energies by 0.07 (root mean squares; 3 and 5% of the gap). From each method's conduction edge, 29 levels lay on average 0.57 eV higher in r²SCAN than in the RPA with G₀W₀'s edge, and 0.40 higher in HSE06 (19 and 14% of G₀W₀'s gap). DD-PBE0's and HISS's differed from the RPA's by 2 and 5% of it (root mean squares), though their gaps are 17% wider.", "lab_check": "We found no measured thermodynamic level or formation energy of this defect in an amorphous film, so those and their trends with composition are unchecked. HSE06's gap of amorphous InGaZnO₄ is 21% under measured ones, and DD-PBE0's and HISS's are 8 to 9% over.", "cell": {"atoms": "In48 Zn24 O96", "side_Å": 13.05, "film's_density_g/cm³": 6.48}, "site": "cell 1, site 108 (In2Zn2), an O that was chosen at random, apart from its cell's others", "that_O_in_the_perfect_film": {"its_metals_(and_how_many_O_each_has)": "Zn at 1.96 Å (4 O), Zn at 2.04 Å (4 O), In at 2.13 Å (5 O), In at 2.20 Å (5 O)", "Bader_charge_e": -1.29, "electron's_potential_energy_over_the_mean_at_O_eV": -0.21, "atoms_within_3.5_Å_xyz": "O 0.00 0.00 0.00; Zn -1.69 0.99 -0.06; Zn 0.09 -1.12 1.71; In 0.52 -1.32 -1.59; In 1.81 1.24 -0.12; O 2.39 -0.48 -1.22; O 1.07 2.38 1.41; O 1.74 -2.12 1.34; O -1.11 2.60 -1.20; O -1.57 -2.16 1.53; O -1.57 2.23 1.48; O -1.32 -2.38 -1.58; O -3.15 -0.24 0.36; Zn -2.62 -2.03 -0.23; Zn -0.31 1.66 2.89; O -0.44 -0.22 3.35; Zn -0.36 3.44 0.49"}, "cell's_gap_eV": {"r²SCAN": 0.94, "HSE06": 1.98, "DD-PBE0": 2.62, "HISS": 2.84, "HSE06, relaxed": 2.05}, "calculated_static_permittivity_in_the_correction": 14.2, "charges": [{"charge": "+2", "starting_structures": "31", "hydrogen_is": "one H on metal and a hydroxyl", "hydrogen": [{"nearest_O_Å": 2.732, "its_metals": "Zn at 1.72 Å (4 O), In at 1.86 Å (4 O)", "other_H_Å": 2.31, "Bader_charge_e": -0.45}, {"nearest_O_Å": 0.967, "next_O_Å": 2.45, "between_those_O_Å": 2.86, "nearest_O's_metals": "In at 2.21 Å (6 O), In at 2.28 Å (6 O)", "other_H_Å": 2.31, "Bader_charge_e": 0.56}], "from_the_chosen_site_Å": 1.06, "film's_change": {"furthest_move": "Zn by 1.61 Å", "move_over_0.5_Å": "3 Zn, 6 O and 1 In", "bonds_broken": "2 In–O and 3 Zn–O", "bonds_made": "1 In–O and 6 Zn–O"}, "atoms_within_3.5_Å_xyz": "H 0.30 0.80 -0.78; H -0.30 -0.80 0.78; O -0.52 -1.30 1.58; Zn -1.12 1.76 -0.66; In 1.11 -0.48 -1.86; O -2.37 0.36 0.16; O -0.69 -1.65 -1.84; Zn -2.38 -1.30 -0.95; O -0.85 2.80 1.07; Zn 1.74 -0.66 2.64; O 2.94 0.40 -1.34; O 2.69 -1.47 1.21; In -2.58 -0.50 2.15; Zn 0.38 2.32 2.52", "H's_wavenumbers_cm⁻¹": [3736, 1612, 774, 746, 684, 513], "formation_energy_eV": {"r²SCAN": 1.78, "HSE06": 1.94, "DD-PBE0": 2.52, "HISS": 2.93, "HSE06, relaxed": 2.07}, "of_which_the_images'_correction_in_r²SCAN_eV": 0.28, "to_add_for_a_free_energy_eV": {"note": "Those two gases can't be in equilibrium together. In H₂, water sets a far lower potential for O, which wasn't calculated."}}, {"charge": "+1", "starting_structures": "2, of which 1 trapped their charge elsewhere in the film and 1 gave electrons to the conduction band", "no_form": "r²SCAN found none here, and the hybrids weren't tried."}, {"charge": "0", "starting_structures": "38", "hydrogen_is": "two H on metals", "hydrogen": [{"nearest_O_Å": 2.629, "its_metals": "Zn at 1.78 Å (3 O), In at 1.88 Å (4 O)", "other_H_Å": 2.545, "Bader_charge_e": -0.47}, {"nearest_O_Å": 2.696, "its_metals": "Zn at 1.71 Å (4 O), In at 1.87 Å (4 O)", "other_H_Å": 2.545, "Bader_charge_e": -0.47}], "from_the_chosen_site_Å": 0.34, "film's_change": {"furthest_move": "O by 0.92 Å", "move_over_0.5_Å": "2 O", "bonds_broken": "2 Zn–O", "bonds_made": "1 In–O and 2 Zn–O"}, "atoms_within_3.5_Å_xyz": "H 0.62 0.16 1.10; H -0.62 -0.16 -1.10; In 1.74 1.11 -0.08; Zn -1.92 0.80 -0.54; Zn 0.15 -1.41 1.78; In 0.39 -1.54 -1.82; O 2.14 -0.66 -1.18; O -1.45 1.93 1.20; O -1.18 2.46 -1.45; Zn -0.43 1.32 2.76; O -1.50 -2.40 1.35; O 1.69 -2.46 1.21; O -3.19 -0.55 0.26; O 1.31 2.92 0.96; Zn -0.44 3.31 0.15; O -0.54 -0.52 3.36", "H's_wavenumbers_cm⁻¹": [1673, 1474, 813, 732, 580, 430], "formation_energy_eV": {"r²SCAN": 4.04, "HSE06": 3.98, "DD-PBE0": 3.98, "HISS": 4.28, "HSE06, relaxed": 3.98}, "to_add_for_a_free_energy_eV": {"for its H, against 0.05 bar of H₂": {"100 °C": 0.58}, "note": "Those two gases can't be in equilibrium together. In H₂, water sets a far lower potential for O, which wasn't calculated."}}], "level_(+2/0)_from_the_conduction_edge_eV": {"r²SCAN": 1.13, "HSE06": 1.02, "DD-PBE0": 0.73, "HISS": 0.67, "HSE06, relaxed": 0.95}, "stable_charge_at_the_conduction_edge,_before_any_hop": {"r²SCAN": "+2", "HSE06": "+2", "DD-PBE0": "+2", "HISS": "+2", "HSE06, relaxed": "+2"}, "those_methods_agree_on_it": true, "formation_energy_of_this_site's_vacancy_with_no_H,_before_any_settling_elsewhere,_by_charge_eV": {"+2": {"r²SCAN": 2.49, "HSE06": 2.67, "DD-PBE0": 3.26, "HISS": 3.74}, "0": {"r²SCAN": 3.58, "HSE06": 3.3, "DD-PBE0": 3.32, "HISS": 3.7, "HSE06, relaxed": 3.31}}, "energy_of_filling_it_from_H₂,_for_each_H,_with_electrons_at_the_conduction_edge_eV": {"from charge 0 to 0": {"r²SCAN": 0.23, "HSE06": 0.34, "DD-PBE0": 0.33, "HISS": 0.29, "HSE06, relaxed": 0.34}, "from charge +2 to 0": {"r²SCAN": 0.78, "HSE06": 0.65, "DD-PBE0": 0.36, "HISS": 0.27}}, "note_on_the_runs": "A run of rough relaxations has up to four, with the time of all and the steps of the longest.", "run_times": ["rough r²SCAN relaxations of a search, in our DFT code, 20 runs (168 to 169 atoms): 58 to 625 s each on 4 vCPUs (AMD EPYC).", "relaxations with a learned potential, and not DFT, 2 runs (169 atoms): 6 to 9 s each on one shared H100.", "rough r²SCAN relaxations of a search, in our DFT code, 9 runs (168 to 169 atoms): 46 to 570 s each on 8 vCPUs (AMD EPYC).", "r²SCAN relaxation and single point, in our DFT code, 3 runs (168 to 169 atoms): 153 to 217 s each on 8 vCPUs (AMD EPYC).", "single points in HSE06, DD-PBE0, HISS, with the search for lower states, in our DFT code, 3 runs (168 to 169 atoms): 42 to 57 s each on one H200.", "HSE06 relaxation and single point, in our DFT code, 3 runs (168 to 169 atoms): 23 to 26 s each on one H200.", "r²SCAN force constants by finite differences, in our DFT code, 3 runs (168 to 169 atoms): 168 to 427 s each on 8 vCPUs (AMD EPYC).", "the molecule O₂ in each method, in our DFT code (2 atoms): 246 s on 8 vCPUs (AMD EPYC).", "the molecule H₂ in each method, in our DFT code (2 atoms): 141 s on 8 vCPUs (AMD EPYC).", "single points in r²SCAN, HSE06, DD-PBE0, HISS, with the search for lower states, in our DFT code (168 atoms): 126 s on one H200.", "single points in HSE06, with the search for lower states, in our DFT code (168 atoms): 40 s on one H200."]}